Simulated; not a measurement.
{"material": "amorphous Si₈₈La₇Zr₅ oxide", "family": "silicate glasses and oxynitrides", "design": {"base": "Si", "second": "La", "second_percent": 7, "third": "Zr", "third_percent": 5, "fourth": null, "fourth_percent": 0, "nitrogen": 0}, "nominal_atomic_percent": {"La": 2.36, "O": 66.27, "Si": 29.68, "Zr": 1.69}, "method": "One cell of this glass, which learned potentials quenched from the melt and DFT then relaxed. One cell's values scatter about the glass's. Springs kept the hot anions from pairing. So fast a quench leaves more disorder than a real glass has, and the composition may really crystallise or unmix. VASP then calculated the cells in r²SCAN+rVV10 at one k-point, without spin. A cell counts as relaxed if no force is over 0.15 eV/Å. A learned potential proposes how the ions follow a strain or a field, and directions in which it slides are pinned. That can leave one cell's modulus a fifth too high. The moduli are Voigt's averages, an upper bound. Neighbours are counted within 1.32 times the cation's usual distance to its three nearest anions, and their means are over the cations. The mean bond length averages each kind of bond's median. The formation energy is from the elements' crystals and molecules, whose runs had their own cutoff and k-meshes, with no correction. The electrons' responses are plain r²SCAN's. The spectrum is of independent electrons on a finer mesh, with the empty bands raised by HSE06's shift. Tauc's line is fitted where α is 30,000 to 100,000 per cm, and no gap is given where it ends well below the cells' lowest transitions. The index is at 633 nm, from ε∞ in a finite field, with that spectrum's dispersion.", "check_against_measurements": {"summary": "Against measurements on dense films and bulk glasses of oxides and oxynitrides, this method's mean error, and its root-mean-square error in a change, were: density 1% low and 5% (45 cases); Young's modulus 18% low and 21% (29 cases); index 1% high and 3% (34 cases); dielectric constant κ 3% low and 37% (76 cases); Tauc gap 13% low and 23% (31 cases, and 1 with no value). Over amorphous materials of all sorts, they were 1% high and 2% for 50 bond lengths, and 1% high and 13% for 53 coordination numbers. No formation energy or thermal conductivity was compared.", "properties": {"density": {"bar": "met", "least_change_taken_as_resolved": "12%"}, "Young's modulus": {"bar": "missed, with an error in a change of 21% (23% among films), against a bar of 11% and 64% for predicting no change", "least_change_taken_as_resolved": "26%"}, "refractive index": {"bar": "missed, with an error in a change of 4.1% among films, against a bar of 3.5% and 19% for predicting no change", "least_change_taken_as_resolved": "7%"}, "dielectric constant κ": {"bar": "missed, with an error in a change of 37% (45% among films), against a bar of 15% and 90% for predicting no change", "least_change_taken_as_resolved": "57%"}, "Tauc gap": {"bar": "missed, with an error in a change of 23%, against a bar of 9% and 39% for predicting no change", "least_change_taken_as_resolved": "26%"}, "mean bond length": {"bar": "missed, with an error in a change of 2.7% among films, against a bar of 2% and 22% for predicting no change", "least_change_taken_as_resolved": "4%"}, "mean coordination number": {"bar": "missed, with an error in a change of 13% (15% among films), against a bar of 10% and 69% for predicting no change", "least_change_taken_as_resolved": "17%"}}}, "atoms_in_the_cell": {"La": 2, "O": 67, "Si": 30, "Zr": 2}, "density_g_per_cm3": 2.628, "youngs_modulus_gpa": 66.645, "mean_coordination": 4.147, "mean_bond_length_angstrom": 1.713, "formation_energy_ev_per_atom": -3.042, "bulk_modulus_gpa": 42.147, "shear_modulus_gpa": 26.95, "failures": [], "structure_from_the_learned_potential": {"cubic_cell_side_angstrom": 11.448, "positions_angstrom": {"La": [[9.572, 3.006, 0.962], [10.191, 7.752, 0.942]], "O": [[0.111, 10.81, 3.274], [4.125, 10.37, 1.868], [5.948, 9.56, 10.563], [6.319, 1.457, 9.652], [0.826, 4.99, 10.144], [0.806, 1.931, 2.585], [9.91, 1.031, 1.911], [9.823, 3.715, 3.382], [7.083, 7.025, 3.344], [4.901, 2.632, 4.737], [6.566, 6.11, 9.763], [6.697, 0.693, 7.081], [3.43, 2.556, 2.501], [8.042, 2.471, 4.861], [2.589, 6.16, 8.571], [0.339, 8.299, 4.296], [0.714, 7.564, 1.805], [5.797, 1.25, 2.791], [10.759, 9.161, 9.743], [4.92, 10.897, 8.642], [5.619, 3.923, 10.697], [6.127, 9.058, 6.672], [5.674, 4.363, 6.293], [7.576, 7.029, 7.54], [3.595, 0.455, 3.994], [3.036, 3.73, 6.221], [5.0, 9.75, 4.336], [8.984, 5.222, 8.866], [0.203, 5.69, 3.594], [4.255, 5.085, 4.144], [0.574, 4.696, 7.486], [8.216, 3.211, 10.237], [1.388, 9.417, 8.11], [1.803, 7.94, 10.26], [6.941, 8.352, 1.131], [8.523, 9.768, 10.837], [0.126, 7.035, 8.533], [0.728, 2.159, 6.823], [3.469, 9.462, 6.474], [4.856, 0.846, 0.363], [3.434, 10.335, 10.756], [10.234, 2.981, 8.422], [7.678, 3.269, 7.725], [2.025, 2.788, 9.413], [7.032, 10.991, 1.137], [1.065, 10.4, 5.738], [4.707, 7.265, 2.561], [4.121, 8.359, 9.153], [4.683, 2.024, 7.712], [9.225, 6.142, 4.343], [10.178, 3.654, 5.915], [4.109, 6.251, 10.725], [8.778, 7.487, 9.882], [7.036, 2.157, 0.65], [4.587, 7.39, 5.273], [8.302, 8.392, 5.395], [1.98, 3.35, 0.56], [9.281, 8.358, 2.853], [9.768, 5.562, 1.69], [8.525, 9.359, 8.017], [2.414, 9.622, 3.632], [10.476, 1.424, 4.46], [6.185, 5.895, 0.933], [11.176, 2.753, 10.988], [2.464, 6.872, 3.761], [2.545, 0.263, 7.494], [2.318, 0.696, 0.924]], "Si": [[0.95, 7.115, 3.33], [11.04, 0.882, 3.03], [2.138, 10.285, 6.948], [3.618, 11.267, 0.604], [4.361, 4.105, 5.43], [6.193, 0.905, 1.277], [9.604, 2.752, 4.709], [2.097, 2.16, 1.643], [4.024, 6.667, 3.93], [11.184, 3.341, 7.137], [10.115, 5.325, 3.269], [8.814, 3.626, 8.748], [1.128, 3.421, 10.597], [4.411, 1.749, 3.486], [5.577, 5.548, 10.909], [8.497, 7.556, 3.996], [4.799, 8.924, 5.739], [0.922, 9.807, 4.251], [5.639, 0.848, 8.273], [7.636, 8.499, 6.864], [6.682, 2.704, 10.575], [1.015, 5.667, 8.672], [0.683, 8.435, 9.138], [4.583, 9.794, 9.74], [7.093, 9.676, 0.215], [6.221, 7.15, 1.994], [3.798, 10.383, 3.46], [9.132, 9.03, 9.494], [3.179, 7.156, 9.717], [7.93, 6.415, 8.977]], "Zr": [[6.629, 2.559, 6.243], [2.585, 2.252, 7.579]]}}, "structure_relaxed_by_dft": {"cubic_cell_side_angstrom": 11.448, "positions_angstrom": {"La": [[9.562, 2.992, 0.963], [10.177, 7.764, 0.92]], "O": [[0.13, 10.816, 3.294], [4.115, 10.375, 1.863], [5.941, 9.57, 10.568], [6.329, 1.444, 9.65], [0.835, 5.001, 10.141], [0.81, 1.932, 2.605], [9.915, 1.017, 1.921], [9.828, 3.705, 3.376], [7.074, 7.024, 3.349], [4.889, 2.638, 4.743], [6.585, 6.097, 9.777], [6.711, 0.7, 7.077], [3.429, 2.555, 2.501], [8.03, 2.488, 4.86], [2.597, 6.161, 8.562], [0.345, 8.289, 4.304], [0.69, 7.556, 1.803], [5.794, 1.258, 2.793], [10.764, 9.158, 9.744], [4.922, 10.896, 8.633], [5.617, 3.911, 10.699], [6.127, 9.053, 6.672], [5.669, 4.377, 6.301], [7.578, 7.026, 7.543], [3.596, 0.454, 3.998], [3.029, 3.747, 6.215], [5.009, 9.755, 4.333], [9.005, 5.228, 8.876], [0.192, 5.681, 3.596], [4.277, 5.094, 4.131], [0.572, 4.696, 7.489], [8.217, 3.212, 10.24], [1.412, 9.425, 8.128], [1.81, 7.934, 10.266], [6.946, 8.343, 1.121], [8.518, 9.777, 10.833], [0.135, 7.046, 8.526], [0.74, 2.162, 6.819], [3.478, 9.473, 6.477], [4.85, 0.846, 0.362], [3.422, 10.343, 10.743], [10.237, 2.974, 8.418], [7.678, 3.273, 7.735], [2.027, 2.795, 9.418], [7.025, 10.982, 1.152], [1.073, 10.393, 5.748], [4.703, 7.285, 2.55], [4.127, 8.356, 9.15], [4.697, 2.033, 7.712], [9.207, 6.117, 4.34], [10.178, 3.653, 5.915], [4.116, 6.244, 10.72], [8.777, 7.501, 9.879], [7.036, 2.147, 0.647], [4.568, 7.398, 5.262], [8.306, 8.379, 5.395], [1.968, 3.364, 0.57], [9.286, 8.332, 2.853], [9.752, 5.559, 1.684], [8.52, 9.364, 8.014], [2.423, 9.609, 3.644], [10.466, 1.421, 4.47], [6.184, 5.885, 0.941], [11.169, 2.766, 10.979], [2.456, 6.856, 3.745], [2.558, 0.275, 7.494], [2.307, 0.706, 0.916]], "Si": [[0.941, 7.105, 3.326], [11.044, 0.88, 3.044], [2.148, 10.291, 6.958], [3.605, 11.269, 0.596], [4.359, 4.123, 5.425], [6.187, 0.899, 1.28], [9.597, 2.754, 4.71], [2.091, 2.166, 1.646], [4.018, 6.673, 3.914], [11.188, 3.34, 7.134], [10.107, 5.319, 3.259], [8.822, 3.63, 8.753], [1.125, 3.434, 10.603], [4.407, 1.752, 3.491], [5.579, 5.539, 10.912], [8.494, 7.543, 3.998], [4.802, 8.927, 5.737], [0.93, 9.797, 4.262], [5.645, 0.843, 8.271], [7.638, 8.496, 6.862], [6.684, 2.696, 10.571], [1.022, 5.675, 8.666], [0.694, 8.442, 9.146], [4.58, 9.795, 9.735], [7.09, 9.674, 0.216], [6.221, 7.149, 1.993], [3.802, 10.379, 3.458], [9.136, 9.045, 9.489], [3.186, 7.153, 9.716], [7.938, 6.417, 8.98]], "Zr": [[6.621, 2.573, 6.254], [2.595, 2.266, 7.581]]}}, "run_times": ["melt and quench on the learned potential PET-MAD-S 1.6 (with VASP's single points, to correct its pressure), 6 runs (98 to 101 atoms): 2,830 to 7,549 s each on 4 vCPUs (AMD EPYC, Intel Xeon).", "r²SCAN+rVV10 relaxation in VASP, 6 runs (98 to 101 atoms): 232 to 1,305 s each on 16 vCPUs (AMD EPYC, Intel Xeon).", "r²SCAN response to a field in VASP, 4 runs (100 to 101 atoms): 3,123 to 4,624 s each on 16 vCPUs (AMD EPYC).", "r²SCAN response to a field in VASP (again, by damped steps, as the Born charges had missed their sum rule), 2 runs (100 to 101 atoms): 1,994 to 2,531 s each on 16 vCPUs (AMD EPYC).", "r²SCAN+rVV10 force constants in VASP, 4 runs (100 to 101 atoms): 504 to 1,269 s each on 16 vCPUs (AMD EPYC, Intel Xeon).", "r²SCAN+rVV10 elastic constants in VASP, 6 runs (98 to 101 atoms): 878 to 1,580 s each on 16 vCPUs (AMD EPYC).", "HSE06 levels in VASP, 4 runs (100 to 101 atoms): 218 to 296 s each on 16 vCPUs (AMD EPYC).", "r²SCAN optical spectrum in VASP, 4 runs (100 to 101 atoms): 495 to 981 s each on 16 vCPUs (AMD EPYC, Intel Xeon)."]}